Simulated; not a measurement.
{"formula": "Y2Pt4InGa3", "space_group": "P-4m2", "property": "orbital make-up of the electronic states", "method": {"name": "r²SCAN, with Löwdin's projections of the states", "program": "our DFT code", "known_error": "In our tests on 61 crystals, our DFT code and VASP agreed within 0.05 eV on a centre and 1 point on a share nine times in ten, but another choice of orbitals often changes a share by 10 to 60% of itself, and typically moves a centre by 0.1 eV, or by 0.3 for an early metal's d and 0.7 for a metal's p."}, "notes": ["Our DFT code projects the states on free atoms' orbitals, made orthogonal by Löwdin's method, and our own script averages over energy, so counts and shares are approximate.", "A shell's centre is the mean energy of the middle 80% of its filled states, over all its element's atoms, and its marks are the means around their 10% and 90% points. Its count includes its share of the bonds, so a formally empty shell has one too.", "Energies are from the Fermi level, and states are counted down to −12 eV, or −17 for Y 4d, In 5s, In 5p, Ga 4s and Ga 4p. A shell may have gaps between its marks, so its centre is a mean and needn't be a level. Weight in a distant band can pull a mark far out, and the centre too.", "Densities of states are of both spins, and are converged to about 5%, except beside narrow peaks and in dips. Those at the Fermi level are averaged over about 0.1 eV, so beside a steep edge they take in its tail.", "The rest of the states lies in shells that aren't named, such as most elements' outer s, or in no orbital, as between the atoms. Most metals' empty p shells aren't projected on, so their neighbours' counts and shares take in part of that weight.", "The d shell of Y is wide enough to take in part of the neighbours' states, so its weight in the filled states and at the Fermi level can be too high.", "These states are calculated without spin–orbit coupling, which would split In 5p and Pt 5d."], "values": {"filled_shells": {"Y 4d": {"electrons_per_atom": 1.9, "centre_eV": -2.83, "lower_mark_eV": -6.9, "upper_mark_eV": -0.3}, "Pt 5d": {"electrons_per_atom": 9.0, "centre_eV": -3.73, "lower_mark_eV": -5.5, "upper_mark_eV": -2.2}, "In 5s": {"electrons_per_atom": 1.0, "centre_eV": -6.41, "lower_mark_eV": -9.7, "upper_mark_eV": -1.5}, "In 5p": {"electrons_per_atom": 2.2, "centre_eV": -3.85, "lower_mark_eV": -8.3, "upper_mark_eV": -0.4}, "Ga 4s": {"electrons_per_atom": 1.2, "centre_eV": -7.15, "lower_mark_eV": -9.5, "upper_mark_eV": -1.8}, "Ga 4p": {"electrons_per_atom": 2.3, "centre_eV": -3.61, "lower_mark_eV": -6.9, "upper_mark_eV": -0.6}}, "states_at_the_fermi_level_per_eV_per_atom": 0.49, "mean_states_per_eV_per_atom_in_ranges_from_the_fermi_level": {"−1.5 to 0 eV": 0.41, "−0.3 to 0 eV": 0.43, "0 to 0.3 eV": 0.47, "0 to 1.5 eV": 0.45}, "shares_at_the_fermi_level_percent": {"Y 4d": 30, "Ga 4p": 28, "Pt 5d": 19, "In 5p": 12, "Ga 4s": 3, "In 5s": 1, "the rest": 7}, "states_at_the_fermi_level_per_eV_per_atom_of_its_element": {"Y 4d": 0.73, "Pt 5d": 0.23, "In 5s": 0.054, "In 5p": 0.59, "Ga 4s": 0.043, "Ga 4p": 0.45}}, "structure": {"cell": {"a": 4.1, "c": 11.276}, "sites": [["Y", "2g", 0, 0.5, 0.2449], ["Pt", "1a", 0, 0, 0], ["Pt", "1b", 0.5, 0.5, 0], ["Pt", "2g", 0, 0.5, 0.6552], ["In", "1c", 0.5, 0.5, 0.5], ["Ga", "1d", 0, 0, 0.5], ["Ga", "2g", 0, 0.5, 0.8708]], "relaxed_in": "r²SCAN", "starting_structure": "a calculated one from the Alexandria database"}, "ground_state": {"method": "r²SCAN", "program": "our DFT code", "energy_above_hull_meV_per_atom": 54, "magnetic_order": "none"}, "notes_on_the_results": {"notes": ["Within 1.5 eV of the Fermi level the density of states, per eV and atom and averaged over about 0.1 eV, is highest (0.58) at +0.50 eV. Within 1.5 eV of the Fermi level it is lowest (0.25) at the upper end of that range."]}, "run_times": {"this_property": ["Our DFT code, r²SCAN single point with density of states (10 atoms, 324 k-points, 1,536-point k-mesh for the density of states): 38 s on 16 vCPUs (AMD EPYC)."]}}